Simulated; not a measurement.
{"formula": "Cu2B2Se3S", "space_group": "C2", "property": "Seebeck coefficient against doping and temperature", "of": {"carriers": "holes"}, "method": {"name": "Boltzmann equation at a constant relaxation time, on HSE06's bands with spin–orbit coupling, as our own script fitted them to its levels and r²SCAN's", "program": "The DFT code and BoltzTraP2 26.3.1", "known_error": "In our only tests with gaps over 1 eV in r²SCAN, on three oxides and TiCoSb, whose gaps reach 2.2 eV, it fell short of all 14 measured coefficients, typically by a third."}, "notes": ["BoltzTraP2 interpolated the bands from 375 k-points that symmetry leaves distinct, and misses further points near the edges by about 1 meV.", "Each mass is that of one parabolic band with as many holes and the same conductivity or Seebeck coefficient.", "The values without an axis are for grains of all orientations side by side. In so low a symmetry the axes are the conductivity's principal ones, which are found anew at each doping and temperature.", "While one sign of carrier conducts, the coefficient depends on how the relaxation time changes with energy, and not on its length. The second set of values has scattering in proportion to the density of states, which in doped crystals missed measurements by more, nearly always falling short, and sometimes had the wrong sign.", "Doping only moves the Fermi level in the static crystal's bands, which is crude at 10²¹ per cm³. Phonon drag and polarons are left out, and whether the crystal can be so doped or so heated isn't calculated.", "The remaining notes are on the crystal's structure and ground state.", "r²SCAN puts Cu's and Ag's filled d levels too high, so such a compound's gap is typically 0.6 to 1.1 eV too narrow, and can close."], "structure": {"cell": {"a": 10.737, "b": 5.263, "c": 5.166, "beta": 117.81}, "sites": [["Cu", "4c", 0.1166, 0, 0.8531], ["B", "4c", 0.1214, 0.4779, 0.3818], ["Se", "2a", 0, 0.6847, 0], ["Se", "4c", 0.2494, 0.233, 0.2929], ["S", "2b", 0, 0.29, 0.5]], "relaxed_in": "r²SCAN", "starting_structure": "a calculated one from the Open Quantum Materials Database"}, "values": {"net_doping_per_cm3": [1e+18, 1e+19, 1e+20, 1e+21], "seebeck_coefficient_microvolt_per_K": {"300 K": [420, 230, 87, 50], "600 K": [532, 338, 169, 94], "900 K": [622, 426, 246, 130]}, "seebeck_coefficient_with_scattering_by_density_of_states_microvolt_per_K": {"300 K": [357, 170, 35, -22], "600 K": [450, 255, 83, -18], "900 K": [516, 319, 134, 2]}, "seebeck_coefficient_by_axis_microvolt_per_K": {"best conducting": {"300 K": [418, 228, 84, 33], "600 K": [524, 329, 157, 66], "900 K": [602, 405, 222, 99]}, "second": {"300 K": [426, 235, 92, 58], "600 K": [543, 348, 180, 104], "900 K": [638, 441, 261, 140]}, "third": {"300 K": [418, 229, 96, 89], "600 K": [561, 368, 213, 151], "900 K": [693, 497, 320, 189]}}, "conductivity_over_relaxation_time_1e18_per_ohm_m_s": {"300 K": [0.064, 0.63, 5.5, 32], "600 K": [0.055, 0.54, 4.9, 30], "900 K": [0.044, 0.43, 4.0, 27]}, "conductivity_over_relaxation_time_by_axis_1e18_per_ohm_m_s": {"best conducting": {"300 K": [0.13, 1.2, 11, 49], "600 K": [0.1, 1.0, 9.0, 45], "900 K": [0.078, 0.77, 6.9, 39]}, "second": {"300 K": [0.051, 0.51, 4.6, 33], "600 K": [0.046, 0.46, 4.3, 31], "900 K": [0.039, 0.39, 3.7, 28]}, "third": {"300 K": [0.016, 0.15, 1.3, 15], "600 K": [0.014, 0.14, 1.4, 16], "900 K": [0.014, 0.14, 1.4, 15]}}, "fermi_level_below_the_valence_band_top_eV": {"300 K": [-0.06, 0.01, 0.12, 0.35], "600 K": [-0.18, -0.06, 0.09, 0.32], "900 K": [-0.35, -0.17, 0.03, 0.28]}, "conductivity_mass_in_electron_masses": {"300 K": [0.44, 0.45, 0.51, 0.87], "600 K": [0.51, 0.52, 0.58, 0.93], "900 K": [0.65, 0.65, 0.71, 1.0]}, "seebeck_mass_in_electron_masses": {"300 K": [0.57, 0.57, 0.66, 1.7], "600 K": [0.68, 0.69, 0.79, 1.7], "900 K": [0.9, 0.91, 1.0, 1.7]}, "highest_power_factor_over_relaxation_time_1e10_W_per_m_K2_s": {"300 K": 8.2, "600 K": 27, "900 K": 46}, "doping_at_that_power_factor_per_cm3": {"300 K": 1e+21, "600 K": 1e+21, "900 K": 1e+21}, "seebeck_coefficient_at_that_power_factor_microvolt_per_K": {"300 K": 50, "600 K": 94, "900 K": 130}, "with_a_coefficient_of_at_least_100_microvolt_per_K": {"highest_power_factor_over_relaxation_time_1e10_W_per_m_K2_s": {"300 K": 4.3, "600 K": 23}, "doping_at_that_power_factor_per_cm3": {"300 K": 5e+19, "600 K": 7e+20}, "seebeck_coefficient_at_that_power_factor_microvolt_per_K": {"300 K": 120, "600 K": 100}}, "gap_of_these_bands_eV": 2.33}, "ground_state": {"method": "r²SCAN", "program": "dft", "energy_above_hull_meV_per_atom": 43, "magnetic_order": "none"}, "notes_on_the_results": {"notes": ["The bands are r²SCAN's, corrected by a fit to HSE06's own levels at 50 k-points. Near the edges the fit misses a point that is left out of it by about 4 meV, on average.", "The bands have a gap of 2.33 eV, against a gap of 1.65 eV in r²SCAN with spin–orbit coupling.", "Within 0.3 eV of their top, the valence bands have maxima at Γ (one valley).", "The highest power factor is sought among the dopings of 10¹⁷ to 10²¹ per cm³ that give the coefficient the carriers' own sign, and leave the Fermi level within 0.5 eV of the gap. At 300, 600 and 900 K it is still rising at one of those limits. At 300 and 600 K its coefficient is under 100 μV/K in size, so the carriers' own conduction of heat would leave a poor thermoelectric."]}, "run_times": {"this_property": ["r²SCAN+SOC single point with band energies, 6 runs (8 atoms, 72 k-points): from 11 s (bands at 15 k-points) to 31 s (bands at 137 k-points) on 16 vCPUs (AMD EPYC), summing to 2.0 min.", "r²SCAN+SOC single point with band energies (8 atoms, 72 k-points, bands at 5 k-points): 27 s on 4 vCPUs (AMD EPYC).", "Gaussian-process model of a hybrid's correction to the bands, 3 runs: 2 to 3 s each on 4 vCPUs (Intel Xeon), summing to 7 s.", "HSE06+SOC single point with band energies, 2 runs (8 atoms, 30 k-points, light settings): 89 s (bands at 17 k-points) and 1.8 min (bands at 21 k-points) on 16 vCPUs (AMD EPYC).", "BoltzTraP2, band interpolation and Boltzmann transport (8 atoms, 14 bands, 375 irreducible k-points): 34 s on 4 vCPUs (Intel Xeon).", "BoltzTraP2, band interpolation and search for valleys (8 atoms, 14 bands, 375 irreducible k-points): 25 s on 4 vCPUs (Intel Xeon).", "Together these used 90 vCPU-minutes."]}}